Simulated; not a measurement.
{"material": "Pm-3m ZrRu(111) on R-3m Bi(0001)", "family": "joints between two conductors", "design": {"substrate": "Bi", "film": "ZrRu", "fit": 1}, "method": "One abrupt interface between two stoichiometric slabs in vacuum, at 0 K, with the film strained to the substrate. Indices are on the axes of each space group's standard setting. Each crystal was relaxed beforehand in r²SCAN+rVV10 in VASP. The learned potential PET-MAD ranked its faces and endings, and with D3 chose the arrangement, and but for magnetic metals and some other magnets set the film's thinning and inner displacements and each slab's far face, which DFT holds as they are. r²SCAN+rVV10 in our DFT code (PAW, 480 eV, dipole correction) relaxed up to 6 Å on each side of the interface, and the same atoms of each slab alone, for up to three pairs of endings. The values are those of the pair with the highest work of separation less the cost of its two cuts, which is the potential's less what the bare slabs gain in DFT.", "check_against_measurements": {"summary": "The works were compared with published values for 30 pairs. The 6 pairs of solid elements, whose values rest on estimated surface energies, were 0.27 J/m² off (root mean square), but the 24 of a metal on a carbide, nitride or boride, mostly measured as liquid drops and then raised by 28% (the median by which the solid metals' calculated surface energies exceed their liquids' measured surface tensions), were 1.3 J/m² too high on average, and their differences hardly beat predicting none (1.15 against 1.26 J/m²). The work functions of 41 faces, nearly all of elements, were 0.31 eV off, and 0.11 eV too low on average. Works between other compounds, and the distance, are unchecked. About a fifth of the library was added after this comparison: most of its magnets, ordered alloys and semimetals, every crystal of over 24 atoms, and those with Pr, Nd or a noble gas.", "properties": {"work of separation": {"bar": "missed, with an error in a change of 1.18 J/m², against a bar of 0.45 and 1.44 for predicting no change", "least_change_taken_as_resolved": "1.45 J/m²"}, "contact potential": {"bar": "missed, with an error in a change of 0.41 eV, against a bar of 0.30 and 0.82 for predicting no change", "least_change_taken_as_resolved": "0.45 eV"}}}, "warnings": ["Nothing tests how far the two crystals would react in time, or whether this interface could be grown. Other faces, endings or oxygen contents can give very different values."], "caution": "Some of these results are doubtful; see the notes after them.", "substrate": {"formula": "Bi", "space_group": "R-3m", "lattice_lengths_A": [4.524, 4.524, 12.052], "face": "(0001)", "cells_in_the_ending": 1, "outer_planes_before_relaxing": "Bi, Bi at 1.6 Å", "bare_work_function_eV": 4.11}, "film": {"formula": "ZrRu", "space_group": "Pm-3m", "lattice_lengths_A": [3.254, 3.254, 3.254], "face": "(111)", "cells_in_the_ending": 1, "outer_planes_before_relaxing": "Ru, Zr at 0.9 Å, Ru at 1.9 Å, Zr at 2.8 Å", "on_the_relaxed_bare_face": "each element's outermost atom lies at a depth of 0.0 Å for Ru and 0.6 Å for Zr", "note": "The lattice lengths are the unstrained crystal's, and the bare levels the strained film's.", "bare_work_function_eV": 4.08}, "fit": "1 cell of ZrRu(111) on 1 of Bi(0001), with [01-1] along [1-210], in 17.7 Å² and 20 atoms; the film is strained by −1.7% and −1.7% in the plane and +2.2% along its normal", "values": {"work_of_separation_J_per_m2": 2.68, "shortest_distance_across_A": 2.87, "contact_potential_eV": -0.04}, "standard_errors": {}, "definitions": {"work_of_separation_J_per_m2": "The energy to part the interface into two relaxed slabs, with the film still strained.", "shortest_distance_across_A": "The shortest distance between an atom of the substrate and one of the film.", "contact_potential_eV": "The film's work function less the substrate's, on the bare faces that join."}, "search": ["the learned potential PET-MAD, with D3's dispersion, relaxed 32 placings of 2 pairs of endings, and has a work of separation of 2.75 J/m² for this one", "Bi ends, before relaxing and in one cell of its face, in Bi, Bi at 1.6 Å", "ZrRu ends, before relaxing and in one cell of its face, in Ru, Zr at 0.9 Å, Ru at 1.9 Å, Zr at 2.8 Å"], "other_endings": ["in the same DFT with ZrRu ending in Zr, Ru at 0.9 Å, Zr at 1.9 Å, Ru at 2.8 Å, which ranks 1.13 J/m² behind: contact potential −1.10 eV and work of separation 1.54 J/m², with a bare work function of 3.01 eV for ZrRu and Ru–Bi nearest across (its joined cell's furthest atom, of Bi, moved 0.16 Å)"], "bonding": "shortest distance across 2.87 Å (Ru–Bi, the film's atom first); contacts within 1.17 times their covalent radii and 0.7 Å of both atoms' shortest: Ru–Bi 28.2 per nm² at 2.87–3.06 Å, Zr–Bi 16.9 per nm² at 3.26 Å", "structure": {"cell_A": [[4.524, 0.0, 0.0], [-2.262, 3.918, 0.0], [0.0, 0.0, 38.4]], "symbols": "Bi Bi Bi Bi Bi Bi Zr Ru Zr Ru Zr Ru Zr Ru Zr Ru Zr Ru Zr Ru", "substrate_atoms": 6, "positions_from_the_learned_potential_A": [[-0.01, 2.62, 7.63], [4.52, 0.01, 9.23], [2.26, 1.3, 11.77], [-0.0, 2.61, 13.41], [4.52, 0.0, 15.58], [2.26, 1.32, 17.4], [-0.0, 2.63, 30.77], [0.0, 0.02, 29.8], [2.26, 1.32, 29.03], [-0.0, 2.63, 28.03], [-0.0, 0.02, 27.07], [2.26, 1.32, 26.1], [-0.0, 2.63, 25.13], [-0.0, 0.02, 24.17], [2.26, 1.32, 23.21], [-0.0, 2.63, 22.25], [-0.0, 0.02, 21.3], [2.26, 1.32, 20.38], [-0.0, 2.62, 19.31], [-0.0, 0.02, 18.55]], "relaxed_positions_A": [[-0.01, 2.62, 7.63], [4.52, 0.01, 9.23], [2.26, 1.3, 11.77], [-0.04, 2.64, 13.45], [4.58, -0.03, 15.59], [2.26, 1.32, 17.46], [-0.0, 2.63, 30.84], [-0.0, 0.01, 29.87], [2.26, 1.32, 29.09], [-0.0, 2.62, 28.1], [-0.0, 0.01, 27.13], [2.26, 1.32, 26.16], [-0.01, 2.63, 25.19], [-0.01, 0.01, 24.23], [2.25, 1.32, 23.3], [-0.01, 2.63, 22.31], [-0.01, 0.01, 21.4], [2.26, 1.32, 20.48], [0.0, 2.62, 19.41], [0.0, 0.01, 18.65]], "largest_force_eV_per_A": 0.016}, "notes_on_the_results": {"warnings": ["Bi has few states at its Fermi level, which its faces, strain or doping can therefore move, and it's calculated without spin–orbit coupling."]}, "run_times": ["structure search with the learned potential PET-MAD and D3 (20 atoms): 95 s on 16 vCPUs (AMD EPYC).", "r²SCAN+rVV10 relaxation of a slab in our DFT code, 5 runs (6 to 20 atoms): 30 to 92 s each on 16 vCPUs (Intel Xeon).", "r²SCAN+rVV10 single point of a slab in our DFT code, 5 runs (6 to 20 atoms): 39 to 308 s each on 16 vCPUs (AMD EPYC, Intel Xeon)."]}